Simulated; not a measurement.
{"material": "amorphous SiO₂/largely crystalline HfO₂ with an oxide layer of 75% Al and 25% La", "family": "dipole layers between amorphous silica and largely crystalline hafnia", "design": {"dopant": "Al", "codopant": "La", "share": 25}, "added_cations_1e14_per_cm2": {"Al": 5.44, "La": 1.81}, "method": "Learned potentials made this structure. NEP89 quenched the two films, and PET-MAD relaxed them, and then, with every mass set to 25 u, melted the middle of the stack at 5000 K, held it at 3200 K for 4.5 ps, cooled it to 1400 K in 9 ps and then to 100 K, and relaxed it. r²SCAN at 500 eV (PAW, Γ point, dipole correction) then relaxed it for up to 12 steps, towards 0.12 eV/Å. Atoms tagged 0 stayed where the potentials put them, and those tagged 2 moved as one body. The undoped stacks' and crystalline oxides' values were calculated beforehand in the DFT code, with the same PAW files. A threshold shift is the vacuum step of a blank, which is the same stack with a layer of HfO₂, less this stack's.", "check_against_measurements": "This method missed its check: for six elements, differences between mean shifts were 0.32 V off, where 0.25 was allowed and predicting no change gives 0.44. That supports a large change's direction, and not its size. The other quantities are unchecked. Measured with Al alone, in other stacks: +40 mV for each 10¹⁴/cm² (Suarez-Segovia et al., IEEE Electron Device Letters), and +0.12 V for 0.56 nm of its oxide (Zheng et al., IEEE Transactions on Electron Devices, 2022).", "limits": "There is no silicon channel, gate metal or fixed charge, and the layer was put at the interface by hand. The potentials have no explicit long-range electrostatics. PET-MAD's energies favour large dipoles more than r²SCAN's do, so it probably exaggerates differences between layers. The slab's free faces can set its gap. The melt's height is fixed by an assumed volume for each oxide, which the added thickness mostly repeats.", "note": "This is one small glass. Its step scatters from glass to glass by 0.6 to 1.2 V, depending on the layer, so only the mean of many is a prediction. A state's shares are as the DFT code divides it among the atoms, and another division would give other shares.", "zero_of_the_shifts": "The blank only adds HfO₂ to HfO₂, which should shift nothing, yet its vacuum step lies 0.26 ± 0.05 V from that of the stack with no layer, for an unknown cause. So the zero of these shifts is unsure by about that much, and those from the blank were mostly more negative than the measured ones. This layer's mean shift is negative from the blank and positive from the stack with no layer, so the calculation doesn't show which way it moves a threshold.", "threshold_shift_of_all_cells_V": {"mean": -0.22, "standard_error": 0.081, "cells": 126, "mean_from_the_stack_with_no_layer": 0.052}, "r2SCAN": {"vacuum_step_hafnia_less_silica_eV": -1.379, "slab_gap_eV": 4.54, "highest_filled_state_shares": {"Si": 0.0, "O": 0.96, "Hf": 0.04, "Al": 0.0, "La": 0.0}, "lowest_empty_state_shares": {"Si": 0.0, "O": 0.41, "Hf": 0.58, "Al": 0.0, "La": 0.01}, "threshold_shift_V": -0.222, "largest_force_left_eV_per_angstrom": 0.104, "dopants": {"Al": {"effective_coordination_number": 3.94, "oxygen_bond_angstrom": 1.767, "share_of_its_oxygens_on_Si": 0.38, "share_of_its_oxygens_on_Hf": 0.67}, "La": {"effective_coordination_number": 4.77, "oxygen_bond_angstrom": 2.411, "share_of_its_oxygens_on_Si": 0.5, "share_of_its_oxygens_on_Hf": 0.75}}, "Si_O_Si_bridges": 41, "oxygens_on_one_Si": 14, "O_O_bonds": 0}, "structure_from_the_learned_potentials": {"cell_angstrom": [10.5, 10.5, 29.0], "elements": "Si Si Si Si O Si O O O O O O O O Si O Si O O O O Si Si O Si O Si Si O Si O Si O O Si O O Si Si O Si O O O Si O Si O O O O O O O O Si O O O Si O O O O O O Si O O O Si O O O O Hf Hf Hf O O Hf O Hf O Hf O O Hf O O Hf Hf O O Hf Hf O O Hf Hf O O O O Hf O O Hf O Hf O O Hf O O O O O O O Hf O O O O Hf Hf O O O O O Hf Hf O O O O O O O O Hf Hf Al Al O Al Al La O O O O Al O O O Al O O O O La", "tags": "10110101010010101001100110010000001010010001110011011111001011010101111012222222211112211112212111111122111221212121221211121121221112221212222211111111111111111111", "positions_angstrom": [[2.332, 1.458, 16.415], [0.029, 0.477, 6.376], [6.001, 2.325, 11.998], [1.879, 0.408, 9.926], [0.359, 4.674, 5.736], [9.535, 4.009, 11.132], [9.82, 3.483, 7.758], [7.025, 1.05, 11.684], [0.684, 6.24, 7.946], [3.232, 10.052, 10.389], [0.181, 1.954, 5.724], [3.672, 9.9, 8.028], [0.084, 7.167, 10.428], [10.15, 7.222, 5.747], [4.532, 3.883, 9.733], [7.643, 7.976, 5.825], [10.376, 5.994, 9.329], [6.54, 6.491, 7.623], [8.519, 3.264, 5.456], [5.797, 10.334, 9.679], [6.956, 8.782, 14.006], [5.299, 6.483, 8.635], [2.772, 0.63, 7.426], [0.822, 5.732, 12.679], [7.068, 10.242, 10.688], [7.267, 3.893, 7.678], [9.726, 9.904, 8.896], [0.573, 7.201, 12.0], [4.418, 3.445, 8.127], [9.18, 8.419, 6.252], [9.658, 9.838, 5.576], [4.358, 3.107, 6.557], [4.987, 6.878, 5.545], [2.139, 1.494, 8.654], [7.465, 5.075, 12.983], [1.559, 10.446, 6.584], [1.991, 7.975, 12.084], [0.732, 6.16, 6.316], [6.57, 6.749, 6.035], [4.958, 7.938, 9.37], [3.713, 6.039, 6.207], [9.44, 8.628, 7.871], [3.912, 6.239, 7.811], [5.402, 2.775, 10.558], [4.43, 9.488, 9.398], [6.705, 3.623, 12.727], [8.556, 4.02, 8.633], [9.779, 0.637, 7.82], [3.531, 1.196, 15.346], [8.174, 5.223, 14.42], [2.232, 6.563, 5.814], [10.338, 3.16, 12.24], [5.4, 5.289, 9.718], [4.624, 8.176, 12.754], [8.575, 3.225, 10.056], [6.225, 8.0, 12.748], [7.074, 5.351, 5.385], [8.817, 5.601, 8.956], [6.55, 6.412, 12.709], [9.993, 3.36, 6.147], [0.286, 4.654, 10.241], [1.35, 1.37, 11.035], [3.708, 4.437, 5.859], [0.696, 9.822, 9.566], [3.584, 1.677, 6.468], [8.632, 5.137, 11.833], [7.146, 3.866, 6.053], [3.2, 4.095, 10.665], [9.913, 0.31, 12.951], [8.508, 10.145, 9.936], [3.064, 8.472, 13.217], [5.812, 2.971, 5.823], [2.502, 5.268, 18.357], [0.782, 6.676, 23.562], [7.786, 6.676, 23.555], [4.285, 0.057, 22.085], [6.034, 2.721, 23.185], [7.785, 0.059, 22.086], [6.035, 4.192, 21.792], [9.537, 6.72, 21.6], [9.534, 2.721, 23.192], [5.768, 0.637, 17.712], [4.381, 9.505, 18.173], [0.572, 5.351, 19.929], [8.944, 9.45, 13.869], [6.036, 6.72, 21.6], [9.535, 4.192, 21.801], [4.484, 4.621, 18.134], [2.986, 4.485, 13.847], [4.486, 5.613, 19.898], [9.742, 6.887, 19.537], [7.785, 5.307, 22.082], [7.781, 3.869, 23.613], [0.959, 2.749, 19.163], [0.785, 5.309, 22.088], [7.808, 4.335, 18.357], [4.085, 2.875, 19.301], [1.913, 2.214, 13.305], [1.982, 4.082, 12.266], [2.484, 1.518, 19.561], [3.936, 5.643, 16.263], [6.107, 3.32, 17.843], [2.531, 1.472, 21.603], [2.534, 9.445, 21.801], [9.568, 1.618, 19.397], [0.739, 0.426, 19.992], [2.826, 0.598, 17.75], [0.783, 0.059, 22.088], [6.036, 1.469, 21.602], [6.189, 7.104, 19.524], [2.531, 6.723, 21.604], [4.736, 8.935, 16.133], [4.285, 5.308, 22.084], [6.202, 5.834, 17.974], [4.286, 6.674, 23.558], [4.335, 8.121, 19.712], [9.534, 9.443, 21.796], [4.286, 3.866, 23.611], [4.296, 0.326, 19.917], [6.036, 9.441, 21.796], [5.919, 1.806, 19.359], [7.669, 0.359, 19.956], [6.303, 8.778, 18.273], [0.784, 1.426, 23.563], [7.82, 5.57, 19.967], [0.666, 4.4, 18.005], [2.534, 2.721, 23.188], [8.162, 8.109, 19.568], [7.783, 9.118, 23.613], [0.782, 9.119, 23.613], [9.923, 8.876, 15.535], [9.426, 3.143, 17.859], [2.592, 6.988, 19.432], [2.533, 7.971, 23.189], [4.285, 9.116, 23.612], [0.785, 3.869, 23.615], [6.94, 8.841, 11.522], [7.785, 1.426, 23.562], [0.854, 7.952, 19.382], [4.284, 1.424, 23.557], [2.535, 4.194, 21.799], [9.534, 1.472, 21.606], [6.035, 7.97, 23.185], [9.534, 7.97, 23.186], [3.314, 1.201, 13.596], [9.812, 0.028, 16.306], [7.768, 2.812, 19.696], [0.49, 1.523, 12.497], [3.664, 7.473, 16.062], [5.946, 0.216, 15.39], [2.929, 10.056, 13.33], [2.466, 3.107, 16.681], [9.156, 0.046, 17.965], [8.332, 0.348, 15.307], [2.663, 4.59, 15.544], [2.749, 7.648, 14.585], [9.907, 7.84, 12.96], [2.991, 7.953, 17.636], [7.798, 9.617, 18.745], [4.92, 1.693, 13.049], [9.494, 5.76, 17.792], [1.024, 5.09, 16.024], [0.802, 0.984, 16.147], [10.004, 6.397, 15.036]]}, "structure_after_r2SCAN": {"cell_angstrom": [10.5, 10.5, 29.0], "elements": "Si Si Si Si O Si O O O O O O O O Si O Si O O O O Si Si O Si O Si Si O Si O Si O O Si O O Si Si O Si O O O Si O Si O O O O O O O O Si O O O Si O O O O O O Si O O O Si O O O O Hf Hf Hf O O Hf O Hf O Hf O O Hf O O Hf Hf O O Hf Hf O O Hf Hf O O O O Hf O O Hf O Hf O O Hf O O O O O O O Hf O O O O Hf Hf O O O O O Hf Hf O O O O O O O O Hf Hf Al Al O Al Al La O O O O Al O O O Al O O O O La", "tags": "10110101010010101001100110010000001010010001110011011111001011010101111012222222211112211112212111111122111221212121221211121121221112221212222211111111111111111111", "positions_angstrom": [[2.474, 1.513, 16.308], [0.029, 0.477, 6.376], [6.054, 2.342, 11.949], [1.885, 0.419, 9.928], [0.359, 4.674, 5.736], [9.558, 4.011, 11.126], [9.82, 3.483, 7.758], [7.061, 1.051, 11.655], [0.684, 6.24, 7.946], [3.236, 10.057, 10.385], [0.181, 1.954, 5.724], [3.672, 9.9, 8.028], [0.103, 7.166, 10.416], [10.15, 7.222, 5.747], [4.558, 3.885, 9.714], [7.643, 7.976, 5.825], [10.379, 5.99, 9.324], [6.54, 6.491, 7.623], [8.519, 3.264, 5.456], [5.794, 10.342, 9.666], [7.038, 8.811, 13.939], [5.299, 6.483, 8.635], [2.772, 0.63, 7.426], [0.884, 5.728, 12.652], [7.074, 10.244, 10.658], [7.267, 3.893, 7.678], [9.726, 9.904, 8.896], [0.631, 7.192, 11.971], [4.418, 3.445, 8.127], [9.18, 8.419, 6.252], [9.658, 9.838, 5.576], [4.358, 3.107, 6.557], [4.987, 6.878, 5.545], [2.139, 1.494, 8.654], [7.509, 5.088, 12.972], [1.559, 10.446, 6.584], [2.05, 7.966, 12.022], [0.732, 6.16, 6.316], [6.57, 6.749, 6.035], [4.954, 7.938, 9.368], [3.713, 6.039, 6.207], [9.44, 8.628, 7.871], [3.912, 6.239, 7.811], [5.457, 2.785, 10.513], [4.428, 9.487, 9.397], [6.755, 3.628, 12.7], [8.556, 4.02, 8.633], [9.779, 0.637, 7.82], [3.659, 1.217, 15.243], [8.217, 5.22, 14.407], [2.232, 6.563, 5.814], [10.356, 3.163, 12.235], [5.418, 5.291, 9.712], [4.683, 8.226, 12.688], [8.586, 3.229, 10.058], [6.28, 8.012, 12.705], [7.074, 5.351, 5.385], [8.817, 5.601, 8.956], [6.584, 6.421, 12.699], [9.993, 3.36, 6.147], [0.3, 4.649, 10.224], [1.405, 1.407, 11.037], [3.708, 4.437, 5.859], [0.689, 9.841, 9.584], [3.584, 1.677, 6.468], [8.67, 5.153, 11.819], [7.146, 3.866, 6.053], [3.222, 4.081, 10.626], [9.961, 0.294, 12.84], [8.508, 10.16, 9.913], [3.118, 8.5, 13.144], [5.812, 2.971, 5.823], [2.712, 5.341, 18.235], [0.992, 6.801, 23.432], [7.995, 6.801, 23.424], [4.495, 0.182, 21.954], [6.244, 2.847, 23.054], [7.994, 0.184, 21.956], [6.244, 4.317, 21.662], [9.746, 6.846, 21.469], [9.743, 2.846, 23.061], [5.944, 0.738, 17.579], [4.554, 9.591, 18.057], [0.791, 5.485, 19.798], [9.028, 9.456, 13.808], [6.245, 6.845, 21.469], [9.745, 4.318, 21.67], [4.695, 4.726, 18.004], [3.126, 4.5, 13.731], [4.694, 5.722, 19.768], [9.93, 7.003, 19.407], [7.995, 5.432, 21.951], [7.99, 3.994, 23.482], [1.16, 2.866, 19.062], [0.995, 5.434, 21.957], [8.008, 4.426, 18.233], [4.285, 2.984, 19.163], [1.951, 2.237, 13.306], [2.028, 4.077, 12.226], [2.694, 1.646, 19.436], [4.118, 5.707, 16.126], [6.311, 3.416, 17.727], [2.741, 1.598, 21.472], [2.743, 9.57, 21.67], [9.78, 1.721, 19.266], [0.944, 0.543, 19.864], [2.989, 0.678, 17.646], [0.992, 0.184, 21.957], [6.246, 1.594, 21.471], [6.38, 7.207, 19.394], [2.74, 6.848, 21.473], [4.877, 9.011, 16.015], [4.494, 5.433, 21.953], [6.402, 5.942, 17.844], [4.496, 6.799, 23.427], [4.515, 8.225, 19.594], [9.743, 9.569, 21.665], [4.495, 3.992, 23.48], [4.5, 0.439, 19.789], [6.245, 9.566, 21.665], [6.12, 1.904, 19.225], [7.852, 0.468, 19.825], [6.483, 8.882, 18.15], [0.994, 1.552, 23.432], [8.028, 5.682, 19.835], [0.871, 4.499, 17.891], [2.744, 2.846, 23.057], [8.356, 8.226, 19.438], [7.993, 9.243, 23.482], [0.991, 9.244, 23.483], [10.031, 8.912, 15.475], [9.636, 3.237, 17.74], [2.768, 7.068, 19.309], [2.743, 8.097, 23.058], [4.495, 9.241, 23.481], [0.994, 3.994, 23.484], [6.973, 8.828, 11.46], [7.994, 1.551, 23.431], [1.044, 8.059, 19.249], [4.493, 1.55, 23.426], [2.744, 4.319, 21.668], [9.744, 1.597, 21.475], [6.244, 8.095, 23.054], [9.743, 8.095, 23.055], [3.361, 1.211, 13.513], [9.964, 0.082, 16.197], [7.975, 2.921, 19.575], [0.53, 1.543, 12.49], [3.82, 7.537, 15.951], [6.073, 0.311, 15.267], [2.934, 10.08, 13.248], [2.611, 3.162, 16.552], [9.337, 0.147, 17.853], [8.469, 0.391, 15.216], [2.833, 4.653, 15.427], [2.837, 7.687, 14.521], [9.982, 7.836, 12.943], [3.173, 8.015, 17.524], [7.974, 9.727, 18.618], [4.965, 1.7, 12.977], [9.688, 5.863, 17.657], [1.213, 5.176, 15.919], [0.95, 1.03, 16.036], [10.06, 6.416, 15.041]]}, "run_times": ["melt and quench of 2 cells with the learned potential PET-MAD, 64 runs (164 atoms): 3,128 to 5,920 s each on 4 vCPUs (AMD EPYC).", "r²SCAN relaxation, 128 runs (164 atoms): 128 to 1,549 s each on 16 vCPUs (AMD EPYC, Intel Xeon).", "HSE06 single point, 4 runs (164 atoms): 584 to 747 s each on 16 vCPUs (Intel Xeon)."]}